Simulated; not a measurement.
{"step": "H2O* → OH* + H*", "covered_by": "O*, 18 in the cell, or 14.5 a nm²", "face": "tetragonal WSi₂(112)", "about": "Part of a network of reactions for the thermal atomic layer deposition of WSi2 on itself. The slab was cut from the crystal at rev-vdW-DF2's lattice (a = 3.226, c = 7.858 Å), and is 8.4 Å thick, with its lowest 57% of atoms held and Si outermost. In rev-vdW-DF2 it had the lowest surface energy of 19 endings of 9 low-index faces that aren't polar, each in its smallest cell, at chemical potentials midway between those of the film's equilibria with its two neighbouring solids. In rev-vdW-DF2's tests of this slab with Cl, CO and an adatom, a finer k-mesh than the energies' moved an energy of adsorption by up to 0.005 eV (0.3%), a wider cell (where the site was the same) by 0.04 eV (2.4%), and more held layers by 0.09 eV (5.5%), where the percentages are of those energies' mean size. Its outer atoms shift off their symmetric places, in patterns that lie within 0.02 eV a cell of one another. The film is taken to be this form of the crystal, though it may grow in another, or be amorphous.", "method": "Plane-wave PAW DFT in our DFT code. rev-vdW-DF2 made the structures and vibrations, from starts that learned potentials proposed, and r²SCAN+rVV10, optB88-vdW and RPBE are single points on those structures. optB88-vdW is close kin to rev-vdW-DF2, so their agreement shows little. RPBE has no dispersion, so it binds large fragments too weakly, to the slab and to each other. A star marks what is adsorbed. Energies are electronic, with no zero-point energy unless they say so. PET-MAD ran with D3 dispersion. The slab is W24Si60, with its lowest 48 atoms held, in a cell of 1.24 nm² by 25 Å, with a dipole correction. Its k-mesh is 2×2 shifted for structures and 3×3 for energies, which are extrapolated from a Gaussian smearing of 0.2 eV. Each energy had a search for lower electronic states. rev-vdW-DF2's also tested for a magnet, and the other methods have spin only where it found one. In a bond or a structure the slab's atoms are marked (s) and the layer's (l), and z is from the slab's highest atom under the layer alone. Atoms count as bonded within 1.22 times the sum of their covalent radii plus 0.1 Å, and hollows of different stacking aren't told apart. Wavenumbers are with the slab held still, so by the reduced mass the stretch of a bond to one of its atoms is too low, by up to about half where that atom is much the lighter. The layer is held still too, so the stretch of a heavy atom's bond to one of its light atoms can be several times too low. The layer's copies are spectators, and whatever the equation names is added to them. Every structure has that same count, which stay whole on the slab but are arranged anew, and its energy is taken against the layer alone, as its own search arranged it, which needn't be the lowest way. What is added can squeeze the spectators into the rest of a small cell, which can cost more than on a wide face at this coverage. Only a metal atom that is added, bare or in a complex, may bond to spectators, and not if one of its ligands is their like. Any other bond to one counts as another species, and so as another step. Whether such a layer would form, or last at a process's temperature, isn't tested here. Each reactant and product is at its lowest found, in a cell of its own with the whole layer.", "the_layer_alone_in_rev-vdW-DF2": {"copies_by_their_bonds": {"O to 2 Si": 12, "O to 1 Si and 1 W": 3, "O to 2 Si and 1 W": 3}, "copies_under_a_slab_atom": 3, "it_rebuilds_the_face": "It moves atoms of the slab by up to about 1.5 Å."}, "search": "The learned potential PET-MAD began 18 scans and 40 guesses with the bonds half made, tried tops in 64 further arrangements of the spectators, and refined the lowest. DFT tried 1 of its lowest paths, and a lower one may exist. Moves between sites, of the spectators too, are taken to be faster than the step.", "known_errors": ["Against 15 barriers of small molecules on Ru, Rh, Ir and NiAl, derived from measurements (three are those of functionals that match molecular beams, one of them RPBE), the mean absolute error was 0.41 eV (46% of the mean size) in rev-vdW-DF2, 0.50 (55%) in r²SCAN+rVV10, 0.35 (39%) in optB88-vdW and 0.16 (18%) in RPBE. On average rev-vdW-DF2 put the 7 from the gas 0.56 eV (77%) too low, the 5 splittings on the surface 0.29 eV (31%) too low and the 3 recombinations 0.28 eV (22%) too high. In rev-vdW-DF2, 29 differences between them of over 0.2 eV (0.87 on average) were 58% off, and 86% had the right sign. So rev-vdW-DF2 missed our pass mark (0.2 eV and 25%, with differences under 50% off and 85% right in sign). RPBE met it. Trends between faces are barely tested. No measured case had a halogen, a precursor or a large ligand, or was on Mo or a silicide.", "That check is of clean faces. Among spectators only two values were checked, water's binding among O on Ru and CO's barrier to burning among O on Rh (with 0.44 of a layer, against the measured 0.5), and the mean absolute error was 0.18 eV (20% of the mean size) in rev-vdW-DF2, 0.33 (37%) in r²SCAN+rVV10, 0.18 (21%) in optB88-vdW and 0.27 (30%) in RPBE. These are too few for a pass.", "A lower arrangement may exist. A fragment that is no step's reactant has seldom had such a start.", "Of 161 random states and tops on covered faces, a search twice as long from another seed found one lower by over 0.1 eV for 29 (18%), by 1.12 eV at most, and only a higher one for 25. It found one for 1 of the 2 that had none.", "In 14 random cases with no spin in the narrower cells, VASP's r²SCAN+rVV10 gave the saddles' heights over their two ends within 0.008 eV of this program's on average (1.0% of their mean size), and 0.04 eV at worst."], "outcome": "On the lowest proposed path DFT couldn't converge this step's saddle, so the barrier is only an estimate, which may be too high or too low. The top is no stationary point: DFT relaxed it with its reacting coordinates held where PET-MAD's path was highest, and with springs on any other bond within the adsorbate that was about to part. ", "top_above_the_reactants_eV": {"clean": {"rev-vdW-DF2": 0.38, "r²SCAN+rVV10": 0.43, "optB88-vdW": 0.39, "RPBE": 0.47}}, "top_above_the_free_molecule_eV": {"clean": {"rev-vdW-DF2": -0.06, "r²SCAN+rVV10": -0.16, "optB88-vdW": -0.04, "RPBE": 0.34}}, "top_above_the_products_eV": {"clean": {"rev-vdW-DF2": 1.9, "r²SCAN+rVV10": 2.06, "optB88-vdW": 2.0, "RPBE": 2.0}}, "reaction_energy_eV": {"covered": {"rev-vdW-DF2": -0.96, "r²SCAN+rVV10": -1.23, "optB88-vdW": -1.02, "RPBE": -1.16, "range": "0.27 eV, 25% of their mean size (0.27 eV without RPBE)", "signs": "agree"}, "clean": {"rev-vdW-DF2": -1.52, "r²SCAN+rVV10": -1.64, "optB88-vdW": -1.61, "RPBE": -1.53}}, "in_rev-vdW-DF2": {"apart": {"H2O*": "O to 1 Si", "H*": "H to 1 W", "OH*": "O to 1 Si"}, "at_the_top": {"bonds_to_the_slab_Å": {"O1–Si(s)": [1.74], "H3–Si(s)": [1.75]}, "own_bonds_Å": {"O1–H2": 0.99}, "bader_charge_e": -0.49, "bader_charges_e": {"O1": -1.26, "H2": 0.61, "H3": 0.16}, "work_function_eV": {"the_layer_alone": 6.02, "with_it": 6.01}, "wavenumbers_cm-1": "949i 154 315 500 593 841 927 1114 3472", "to_the_nearest_spectators_Å": ["H2–O(l) 2.21", "O1–O(l) 2.58", "O1–O(l) 2.75"]}}, "doubts": ["The barrier to getting through the layer from the gas has no estimate here, and may be what limits this step."], "notes_on_the_results": {"doubts": ["H2O*, with the layer, moves an atom of the slab by about 1.77 Å, so it doesn't simply lie on the face as that was cut.", "H*, with the layer, moves an atom of the slab by about 1.62 Å, so it doesn't simply lie on the face as that was cut.", "OH*, with the layer, moves an atom of the slab by about 1.62 Å, so it doesn't simply lie on the face as that was cut.", "The top, with the layer, moves an atom of the slab by about 1.87 Å, so it doesn't simply lie on the face as that was cut."]}, "run_times": ["a search for a fragment's layers with the learned potential PET-MAD (113 atoms): 4,256 s on 16 vCPUs (AMD EPYC).", "anneals by molecular dynamics, and relaxations with a learned potential, and not DFT (102 atoms): 132 s on one shared H100.", "relaxations with a learned potential, and not DFT (102 atoms): 3 s on one shared H100.", "rev-vdW-DF2 relaxation of a slab in our DFT code, 4 runs (102 atoms): 71 to 135 s each on 16 vCPUs (AMD EPYC).", "rev-vdW-DF2 single point on a slab in our DFT code, with a search for lower electronic states, 3 runs (102 to 105 atoms): 31 to 380 s each on 16 vCPUs (AMD EPYC).", "a search for a fragment's poses with the learned potential PET-MAD (87 atoms): 291 s on 16 vCPUs (AMD EPYC).", "a search for a step's saddles with the learned potential PET-MAD, 2 runs (87 to 105 atoms): 882 to 951 s each on 16 vCPUs (AMD EPYC).", "a search for a fragment's poses among spectators with the learned potential PET-MAD (105 atoms): 1,354 s on 16 vCPUs (AMD EPYC).", "rev-vdW-DF2 search for a saddle and its ends in our DFT code, with the learned potential PET-MAD choosing the steps (105 atoms): 1,380 s on 16 vCPUs (Intel Xeon).", "r²SCAN+rVV10 single point on a slab in our DFT code, with a search for lower electronic states, 2 runs (102 to 105 atoms): 143 to 178 s each on 16 vCPUs (AMD EPYC).", "optB88-vdW single point on a slab in our DFT code, with a search for lower electronic states, 2 runs (102 to 105 atoms): 57 to 124 s each on 16 vCPUs (AMD EPYC, Intel Xeon).", "RPBE single point on a slab in our DFT code, with a search for lower electronic states, 2 runs (102 to 105 atoms): 41 to 99 s each on 16 vCPUs (AMD EPYC, Intel Xeon).", "rev-vdW-DF2 force constants of an adsorbate by finite differences in our DFT code (105 atoms): 340 s on 16 vCPUs (Intel Xeon)."]}